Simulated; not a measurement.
{"formula": "Ba2SrCaO4", "space_group": "P2/m", "property": "lattice thermal conductivity", "of": {"temperature_K": 600}, "method": {"name": "the phonons' Boltzmann equation with three-phonon, four-phonon and isotope scattering, and wave-like tunnelling between branches, on forces from r²SCAN", "program": "The DFT code, phono3py 4.13 and FourPhonon 1.3, with our own scripts for the force constants", "known_error": "In our tests near 300 K, some in PBEsol, crystals that were too anharmonic for this method or had imaginary modes came out at 0.3 to 4 times the measured value."}, "notes": ["Ba and Sr are ordered here on sites with like surroundings, over which a real sample may mix them at random. The conductivity is the ordered model's. Scattering by disorder is left out, so the disordered alloy's may be several times lower, above all where it mixes unlike masses.", "An element's sites are numbered in the order in which the structure lists them.", "Wavevectors q are in the reciprocal axes of the conventional cell.", "The remaining notes are on the crystal's structure and ground state.", "The gap in r²SCAN is typically 20 to 30% too narrow, by our tests."], "caution": "Some of these results are doubtful; see the notes after them.", "structure": {"cell": {"a": 6.422, "b": 3.712, "c": 6.491, "beta": 109.21}, "sites": [["Ba", "1a", 0, 0, 0], ["Ba", "1e", 0.5, 0.5, 0], ["Sr", "1f", 0, 0.5, 0.5], ["Ca", "1g", 0.5, 0, 0.5], ["O", "2m", 0.2499, 0, 0.7283], ["O", "2n", 0.2635, 0.5, 0.2737]], "relaxed_in": "r²SCAN", "starting_structure": "a calculated one from the Alexandria database"}, "values": {"conductivity_W_per_m_K": null}, "ground_state": {"method": "r²SCAN", "program": "dft", "energy_above_hull_meV_per_atom": 72, "magnetic_order": "none"}, "notes_on_the_results": {"notes": ["The conductivity isn't settled, since at 600 K the calculated widths of its phonons are on average 26.0% of their frequencies, counting none as over 100%, and we trust this perturbation theory only up to 8%. Without four-phonon scattering, whose calculated rates are unsure once they are so high, the mean width would be 12.6%. The fitted force constants give no imaginary phonon.", "The solution itself came to 1.08 W/(m K), as a mean over directions. That and the figures below may be far off, and count as no values. In our tests, crystals that were too anharmonic mostly came out at 0.4 to 0.9 times their measured conductivities, but CuI at 4 times. The force constants were fitted to the forces in 178 randomly displaced supercells, with Born charges found by perturbation theory with r²SCAN.", "By direction, the solution came to 1.09 W/(m K) along a, 1.03 along b and 1.13 along c.", "The heat capacity is 2.21 MJ/(m³ K). In displacements as large as classical thermal motion's, the cubic forces are 23% of the harmonic ones. The strongest bonds set that figure, which says little of a loosely held atom. Over all the modes, most of which carry little heat, the phonons' widths are on average 26.0% of their frequencies, and would be 12.6% without four-phonon scattering. Four-phonon collisions make 26% of the scattering of those that carry the heat.", "Half of the heat is carried by phonons below 64 cm⁻¹, and nine tenths below 352, in a spectrum that reaches 461. Half is carried by free paths of over 1.9 nm, in modes that hold 2.0% of the heat capacity. Half is carried by phonons that are faster than 2.5 km/s, and half by those that live longer than 0.90 ps. These medians follow whichever modes still carry the heat, so more scattering can raise them.", "By frequency, in steps of 50 cm⁻¹ from zero, the shares of the heat are 40, 27, 9, 2, 3, 4, 5 and 6%, with 4% above 400. By branch, counted from the lowest at each wavevector, the first 6 carry 14, 26, 16, 6, 4 and 4%, and the other 18 together 30%.", "These are the 8 modes with the largest shares of the heat on this mesh of 1,377 wavevectors, each with its number of equivalent wavevectors, its frequency, speed and lifetime, and their joint share: branch 2 at q = (1/9, 0, −1/9), ×2, 20 cm⁻¹, 2.8 km/s, 42 ps, 4.3%; branch 3 at q = (0, 0, 1/9), ×2, 33 cm⁻¹, 5.3 km/s, 9.7 ps, 3.5%; branch 3 at q = (1/9, 0, 0), ×2, 31 cm⁻¹, 5.0 km/s, 8.0 ps, 2.6%; branch 1 at q = (1/9, 0, −1/9), ×2, 20 cm⁻¹, 2.7 km/s, 28 ps, 2.6%; branch 3 at q = (0, 1/17, 0), ×2, 27 cm⁻¹, 5.0 km/s, 5.3 ps, 1.5%; branch 2 at q = (1/9, 0, 1/9), ×2, 29 cm⁻¹, 2.8 km/s, 19 ps, 1.4%; branch 1 at q = (0, 1/17, 1/9), ×4, 23 cm⁻¹, 2.7 km/s, 7.5 ps, 1.2%; branch 1 at q = (1/9, 1/17, 0), ×4, 22 cm⁻¹, 2.6 km/s, 7.6 ps, 1.1%. The modes nearest Γ also stand for the longer waves that the mesh misses, so their shares, and those of the lowest frequencies, depend on the mesh. The four-phonon rates are sampled at random, so the lifetime and share of a mode that is scattered mostly that way can be far off.", "It would be 24% higher without four-phonon scattering, the same with one isotope of each element, and the same by relaxation times, which treat every collision as resisting the flow. Tunnelling between modes gives 45% of it, or 0.48 W/(m K), which is left out of the shares of the heat above. Our own correction for the longest sound waves, which phono3py's mesh samples poorly, gives 6% of the conductivity. In grains of 100 nm, whose walls scatter every phonon, it is 1.02 W/(m K), or 94% as much. That includes 0.48 W/(m K) of tunnelling, which was calculated again with the walls' scattering added to the modes' widths. Of the heat in those grains, tunnelling aside, half is carried below 74 cm⁻¹ and nine tenths below 362, and the lowest three branches carry 52%. With tunnelling, the conductivity within such a grain is 1.01 W/(m K) along a, 1.01 along b and 1.03 along c. Tunnelling isn't calculated again for the mean values without four-phonon scattering and with one isotope of each element, but is held at 0.48 W/(m K).", "By the fitted force constants, the lowest optical mode at Γ is 63 cm⁻¹, moving the atoms mostly along b, with 76% of its kinetic energy on Ba (46% on Ba1 and 29% on Ba2) and 16% on Ca; and the lowest mode of the waves that double the cell, at q = (0, 0, 1/2), is 53 cm⁻¹, moving the atoms mostly along b, with 98% of its kinetic energy on Ba (64% on Ba1 and 34% on Ba2). A mode can be low because its atoms are heavy, so these shares needn't show which atom is held most loosely.", "At 600 K its phonons are strongly damped. Heat then also shifts their frequencies, which is left out, and can change the value by a third or more.", "A separate calculation of its harmonic spectrum, by frozen waves, found no imaginary mode at its own wavevectors."]}, "run_times": {"this_property": ["Drawing of randomly displaced supercells: 2 s on 4 vCPUs (AMD EPYC).", "r²SCAN single point, 182 runs: from 5 s (24 atoms, 2×2×2 k-mesh) to 27 s (40 atoms, 8 k-points) on 4 vCPUs, summing to 33 min.", "r²SCAN DFPT permittivity and Born charges with their ground state (8 atoms, 120 k-points, further k-points of its own for the field's response): 14 s on 16 vCPUs (Intel Xeon).", "phono3py and FourPhonon, phonon Boltzmann transport with three-phonon scattering and randomly sampled four-phonon processes, after a fit of force constants to given forces (8 atoms, 1,377 three-phonon q-points): 6.2 min on 16 vCPUs (Intel Xeon).", "Together these used 3.9 vCPU-hours."]}}